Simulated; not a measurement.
{"formula": "Mn2Rh", "space_group": "Pnma", "property": "relaxed structure and formation energy", "method": {"name": "r²SCAN", "program": "dft", "known_error": "On magnetic metals in our tests, it missed measured formation enthalpies by 0.08 eV per atom and volumes by 2% on average. Its competing phases and elements may have used any of our builds. Put on one zero, their energies agreed within 0.13 meV per atom in nine of ten, but about one magnetic run in fifty ended in another state."}, "notes": ["A learned potential took the relaxation's first steps, and DFT finished it. No distortion of lower symmetry was looked for, except any that an order of spins or orbitals brings, so the crystal may be unstable against one.", "The hull is built from a list of measured and predicted phases of these elements, in the same method. Most of those were relaxed by a learned potential and then loosely by DFT, which in a few left the potential's cell as it was.", "In our tests the cohesive energies of 22 transition metals missed by 0.4 eV per atom on average, and a compound carries its elements' errors in proportion.", "The states at the Fermi level are averaged over about 0.1 eV.", "A label such as Mn1 counts that element's sites, in the structure's order.", "The formation energy is relative to antiferromagnetic δ-Mn (lower in r²SCAN than its usual form) and fcc Rh.", "r²SCAN can give a metal moments that are too large, or that the real one lacks, and can choose the wrong order.", "r²SCAN's large moments on Mn made several metals' volumes over 5% too large in our tests."], "structure": {"cell": {"a": 5.421, "b": 3.821, "c": 8.118}, "sites": [["Mn", "4c", 0.1117, 0.25, 0.2627], ["Mn", "4c", 0.1354, 0.25, 0.9185], ["Rh", "4c", 0.1367, 0.25, 0.5883]], "relaxed_in": "r²SCAN", "before_relaxation": {"source": "a calculated one from the Alexandria database", "space_group": "Pnma", "cell": {"a": 5.3, "b": 3.753, "c": 8.105}, "sites": [["Mn", "4c", 0.1045, 0.25, 0.2491], ["Mn", "4c", 0.141, 0.25, 0.909], ["Rh", "4c", 0.144, 0.25, 0.5836]]}}, "values": {"formation_energy_eV_per_atom": -0.388, "energy_above_hull_meV_per_atom": 0, "cohesive_energy_eV_per_atom": 4.35, "band_gap_eV": 0.0, "states_at_fermi_level_per_eV_per_atom": 0.39, "unenhanced_sommerfeld_coefficient_mJ_per_K2_per_mol_of_atoms": 0.92, "density_g_per_cm3": 8.41, "volume_Å3_per_atom": 14.01, "magnetic_order": "antiferromagnetic", "kind_of_order_is_decided_in_this_method": true, "net_moment_μB_per_formula_unit": 0.0, "dimensions_of_bonding": 3, "is_polar": false, "nearest_neighbours_Å": {"Mn–Rh": 2.63}, "neighbours": {"Mn1": "5 Rh (2 at 2.63, 1 at 2.65 and 2 at 2.74 Å) and 7 Mn at 2.67 to 2.80 Å [cuboctahedron]", "Mn2": "5 Rh at 2.66 to 2.72 Å and 7 Mn at 2.67 to 2.80 Å [cuboctahedron]", "Rh": "10 Mn at 2.63 to 2.74 Å and 2 Rh at 2.81 Å [cuboctahedron]"}, "lowest_mixture_of_other_formulas": [{"formula": "Mn3Rh", "space_group": "Pm-3m", "share_of_atoms": 0.667, "formation_energy_eV_per_atom": -0.331, "structure_is_from": "the Materials Project"}, {"formula": "MnRh", "space_group": "Pm-3m", "share_of_atoms": 0.333, "formation_energy_eV_per_atom": -0.42, "structure_is_from": "the Materials Project"}], "energy_above_that_mixture_meV_per_atom": -27}, "notes_on_the_results": {"notes": ["Another structure of this formula, one from Alexandria in space group Cmcm, lies 2 meV per atom below the crystal, which counts as a tie, and has nearly the same volume."]}, "run_times": {"relaxation_and_ground_state": ["The learned potential PET-OMat, first guess at the structure, which DFT may not use (12 atoms): 11 s on 4 vCPUs (AMD EPYC).", "r²SCAN single point, 2 runs (12 atoms, spin-polarised): 18 s (60 k-points) and 18 s (48 k-points) on 4 vCPUs (Intel Xeon).", "r²SCAN single point, 69 runs (spin-polarised): from 6 s (12 atoms, 240 k-points, light settings) to 33 s (12 atoms, 528 k-points) on 16 vCPUs, summing to 16 min.", "r²SCAN relaxation, 14 runs (spin-polarised): from 13 s (24 atoms, 120 k-points, 2 steps) to 54 s (12 atoms, 528 k-points, 4 steps) on 16 vCPUs, summing to 6.2 min.", "r²SCAN single point with band energies (12 atoms, 528 k-points, bands at 240 k-points, spin-polarised): 49 s on 16 vCPUs (AMD EPYC).", "Together these used 6.3 vCPU-hours."]}}